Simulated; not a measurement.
{"formula": "Sr2MgTeO6", "space_group": "C2/m", "property": "orbital make-up of the electronic states", "method": {"name": "r²SCAN, with Löwdin's projections of the states", "program": "our DFT code", "known_error": "In our tests on 61 crystals, our DFT code and VASP agreed within 0.05 eV on a centre and 1 point on a share nine times in ten, but another choice of orbitals often changes a share by 10 to 60% of itself, and typically moves a centre by 0.1 eV, or by 0.3 for an early metal's d and 0.7 for a metal's p."}, "notes": ["Our DFT code projects the states on free atoms' orbitals, made orthogonal by Löwdin's method, and our own script averages over energy, so counts and shares are approximate.", "A shell's centre is the mean energy of the middle 80% of its filled states, over all its element's atoms, and its marks are the means around their 10% and 90% points. Its count includes its share of the bonds, so a formally empty shell has one too.", "What a shell has below the lowest energy that is counted, as in the 2s bands of N, O and F, is left out, so its count can be short.", "Energies are from the valence-band top, and states are counted down to −12 eV, or −17 for Te 5s. A shell may have gaps between its marks, so its centre is a mean and needn't be a level. Weight in a distant band can pull a mark far out, and the centre too.", "The shares of the highest filled and the lowest empty state are means over any states that are degenerate with them. Those within 0.3 eV can differ, since a flatter band nearby can outweigh that state.", "The rest of the states lies in shells that aren't named, such as most elements' outer s, or in no orbital, as between the atoms. At the lowest empty state it is so large that the named shells are a poor description. Most metals' empty p shells aren't projected on, so their neighbours' counts and shares take in part of that weight.", "The empty d shell of Sr is projected on for the shares, and not for the counts.", "The d shell of Sr is wide enough to take in part of the neighbours' states, so its weight in the filled states can be too high.", "These states are calculated without spin–orbit coupling, which would split Te 5p.", "The remaining notes are on the crystal's structure and ground state.", "The gap in r²SCAN is typically 20 to 30% too narrow, by our tests."], "values": {"filled_shells": {"Te 5s": {"electrons_per_atom": 0.6, "centre_eV": -9.07, "lower_mark_eV": -9.8, "upper_mark_eV": -8.9}, "Te 5p": {"electrons_per_atom": 1.2, "centre_eV": -5.19, "lower_mark_eV": -5.8, "upper_mark_eV": -4.2}, "O 2p": {"electrons_per_atom": 5.2, "centre_eV": -2.06, "lower_mark_eV": -5.1, "upper_mark_eV": -0.5}}, "shares_within_0.3_eV_of_the_valence_band_top_percent": {"O 2p": 97, "Sr 4d": 2, "the rest": 1}, "shares_within_0.3_eV_of_the_conduction_band_bottom_percent": {"O 2p": 32, "Te 5s": 29, "the rest": 38}, "shares_of_the_highest_filled_state_percent": {"O 2p": 98, "Sr 4d": 1, "the rest": 1}, "shares_of_the_lowest_empty_state_percent": {"O 2p": 29, "Te 5s": 29, "the rest": 42}}, "structure": {"cell": {"a": 9.693, "b": 5.597, "c": 5.63, "beta": 125.42}, "sites": [["Sr", "4i", 0.2499, 0, 0.7481], ["Mg", "2a", 0, 0, 0], ["Te", "2d", 0, 0.5, 0.5], ["O", "4i", 0.2594, 0, 0.2133], ["O", "8j", 0.024, 0.2584, 0.2842]], "relaxed_in": "r²SCAN", "starting_structure": "a calculated one from the Materials Project"}, "ground_state": {"method": "r²SCAN", "program": "our DFT code", "energy_above_hull_meV_per_atom": 0, "magnetic_order": "none"}, "run_times": {"this_property": ["Our DFT code, r²SCAN single point with density of states, 2 runs (10 atoms, 7×7×7 k-mesh, 14×14×14 k-mesh for the density of states): 15 to 16 s each on 16 vCPUs (AMD EPYC).", "Of these, the runs added for the analysis of the shells used 4.3 vCPU-minutes.", "Of these, the runs added for the analysis of the band edges used 4.0 vCPU-minutes."]}}